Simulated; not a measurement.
{"formula": "RbAu5", "space_group": "P6/mmm", "property": "Seebeck coefficient against doping and temperature", "of": {"carriers": "holes"}, "method": {"name": "Boltzmann equation at a constant relaxation time, on HSE06's bands with spin–orbit coupling, as our own script fitted them to its levels and r²SCAN's", "program": "The DFT code and BoltzTraP2 26.3.1", "known_error": "In our tests on five undoped semimetals at 300 K, it had the wrong sign in two, and missed the measured coefficients by 8 to 79 μV/K, while it gave another, Fe₂VAl, a false gap of about 1 eV. In later tests with the DFT code on ScAs and WSi₂, whose bands overlap by over 1 eV, it had the right signs, and missed their small coefficients by up to 7 μV/K. Our only test on a doped crystal whose bands overlap by over 0.1 eV in r²SCAN was Cu₃SbSe₄, which is really a semiconductor, and there it missed measured coefficients by up to 370 μV/K."}, "notes": ["Each mass is that of one parabolic band with as many holes and the same conductivity or Seebeck coefficient. Those are of the holes alone, and count the undoped crystal's own among them. The Seebeck mass is null where no such band was found.", "The values without an axis are for grains of all orientations side by side.", "While one sign of carrier conducts, the coefficient depends on how the relaxation time changes with energy, and not on its length. The second set of values has scattering in proportion to the density of states, which in doped crystals missed measurements by more, nearly always falling short, and sometimes had the wrong sign. Among undoped semimetals it had the measured sign in CoSi, NbP, NbAs, TaAs and ScAs, but on r²SCAN's bands not in Fe₂VAl.", "Doping only moves the Fermi level in the static crystal's bands, which is crude at 10²¹ per cm³. Phonon drag and polarons are left out, and whether the crystal can be so doped or so heated isn't calculated."], "caution": "Some of these results are doubtful; see the notes after them.", "values": {"seebeck_coefficient_microvolt_per_K": null}, "structure": {"cell": {"a": 5.843, "c": 4.461}, "sites": [["Rb", "1a", 0, 0, 0], ["Au", "2c", "1/3", "2/3", 0], ["Au", "3g", 0.5, 0, 0.5]], "relaxed_in": "r²SCAN", "starting_structure": "a measured one from the Crystallography Open Database"}, "ground_state": {"method": "r²SCAN", "program": "dft", "energy_above_hull_meV_per_atom": 0, "magnetic_order": "none"}, "notes_on_the_results": {"notes": ["The interpolation misses further points by about 19 meV, which is more than our check allows. So the figures are only a guide, and aren't counted as this crystal's values.", "The bands are r²SCAN's, corrected by a fit to HSE06's own levels at 51 k-points. Near the edges the fit misses a point that is left out of it by about 12 meV, on average.", "The bands have an overlap of 1.98 eV, against an overlap of 1.49 eV in r²SCAN with spin–orbit coupling. A narrow gap or an overlap can change much with the method, and these results with it. HSE06 was made self-consistent on a thin k-mesh, which can widen a narrow gap by about 0.05 eV.", "Within 0.3 eV of their top, the valence bands have maxima at a point near k = (0, 0, 0.04) (2 valleys). Here k is in the reciprocal axes of the conventional cell. Valleys with a barrier of under 15 meV between them count as one.", "BoltzTraP2 interpolated the bands from 733 k-points that symmetry leaves distinct, and misses further points in and around the overlap by about 19 meV.", "If the real crystal has a gap, even HSE06 may leave it too narrow or closed, since the structure was relaxed without one, which can move the bonds that set it.", "The undoped crystal's own electrons and holes change the coefficient by 10 μV/K or more up to 10²¹ per cm³ at 300 K, up to 10²¹ at 600 K and up to 10²¹ at 900 K, and the second set's often at heavier doping and lower temperature too. Those values, of which some even have their sign reversed, hang on the overlap, and on giving electrons and holes the same relaxation time.", "The undoped values hang on the overlap, and the coefficient above all on the assumption that electrons and holes have the same relaxation time. At 600 and 900 K the two sets disagree even in its sign, so the bands alone don't settle it.", "No doping that was calculated gives the coefficient the carriers' own sign, so they have no power factor."]}, "run_times": {"this_property": ["r²SCAN+SOC single point with band energies, 11 runs (6 atoms, 441 k-points): from 5 s (bands at 4 k-points) to 33 s (bands at 127 k-points) on 16 vCPUs, summing to 3.4 min.", "Gaussian-process model of a hybrid's correction to the bands, 4 runs: 1 to 2 s each on 4 vCPUs (AMD EPYC), summing to 7 s.", "HSE06+SOC single point with band energies, 3 runs (6 atoms, 36 k-points, light settings): from 57 s (bands at 12 k-points) to 2.2 min (bands at 18 k-points) on 16 vCPUs (Intel Xeon), summing to 5.1 min.", "BoltzTraP2, band interpolation and Boltzmann transport (6 atoms, 9 bands, 733 irreducible k-points): 43 s on 4 vCPUs (AMD EPYC).", "BoltzTraP2, band interpolation and search for valleys (6 atoms, 9 bands, 733 irreducible k-points): 35 s on 4 vCPUs (AMD EPYC).", "Together these used 2.3 vCPU-hours."]}}